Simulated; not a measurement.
{"formula": "Pb2Cu(BO3)2", "space_group": "P2_1/c", "property": "refractive index and optical absorption", "method": {"name": "r²SCAN by independent particles, moved to HSE06's gap, without excitons, local fields, phonons or spin–orbit coupling", "program": "dft", "known_error": "We have no test on magnets, and in our tests on 54 other crystals with direct gaps over 1.2 eV, it missed the refractive index measured below the gap by 3% on average."}, "notes": ["The onsets share the error of HSE06's gap. In our tests on nine magnetic oxides of copper, HSE06's gap was always wider than the measured one, by 1.4 eV on average.", "Coordinates of k are in the reciprocal axes of the conventional cell.", "The remaining notes are on the crystal's structure and ground state.", "r²SCAN binds monovalent Cu in oxides too weakly against divalent Cu and the metal, by about 0.1 eV for each Cu atom in our test against measurement. So it makes Cu₂O unstable against CuO and Cu, though the real one is stable.", "r²SCAN can choose the wrong magnetic order, or give one to a crystal that really has none."], "caution": "The crystal's structure or ground state is in some doubt; see the notes after the results.", "values": {"refractive_index_at_long_wavelengths": 2.03, "electronic_permittivity": 4.12, "refractive_index_at_589_nm": 2.08, "refractive_index_at_589_nm_by_polarisation": {"at 7° from c": 2.01, "along b": 2.11, "nearly perpendicular to the bc plane": 2.12}, "birefringence_at_long_wavelengths": 0.097, "birefringence_at_589_nm": 0.105, "abbe_number": 28, "onset_of_direct_absorption_at_1_per_μm_eV": 3.81, "onset_above_band_gap_eV": 0.23, "onset_of_direct_absorption_at_10_per_μm_eV": 4.88, "direct_absorption_at_589_nm_per_μm": 0, "efficiency_of_an_ideal_solar_cell_0.5_μm_thick_by_direct_absorption_percent": 0.3}, "structure": {"cell": {"a": 5.661, "b": 8.793, "c": 6.187, "beta": 115.07}, "sites": [["Pb", "4e", 0.3077, 0.1081, 0.6636], ["Cu", "2a", 0, 0, 0], ["B", "4e", 0.2343, 0.7485, 0.8426], ["O", "4e", 0.0089, 0.6814, 0.3207], ["O", "4e", 0.2359, 0.5944, 0.7919], ["O", "4e", 0.4703, 0.6777, 0.4139]], "relaxed_in": "r²SCAN", "starting_structure": "a calculated one from the Materials Project"}, "ground_state": {"method": "r²SCAN", "program": "dft", "energy_above_hull_meV_per_atom": 5, "magnetic_order": "ferromagnetic", "kind_of_order_is_decided_in_this_method": false}, "notes_on_the_results": {"notes": ["Every transition is moved up by 1.69 eV, which makes the least direct gap 3.57 eV, as in HSE06. That is also its band gap.", "The transition across r²SCAN's least direct gap, at a point near k = (0.39, 0, −0.11), is forbidden or nearly so: its Kane energy 2|p|²/m is under 0.01 eV. The first transition at that point whose mean Kane energy is 1 eV or more lies 1.92 eV higher.", "The polarisations' onsets lie close together: their spread, from where one reaches 1 per μm to where all do, is 0.05 eV.", "Up to 11 eV, the mean ε₂, smoothed, has a peak of 5.5 at 8.3 eV.", "In a magnet one shift for all transitions is crude, and those within an ion's own shell, which colour many such crystals, are missing. Local fields, which are strong in a molecule or a molecular ion, would lower the index most along its bonds, and can halve the birefringence. If p, d or f levels of Pb form a band edge, spin–orbit coupling mixes them, which can brighten a weak or forbidden transition, though not one that parity forbids.", "The remaining notes are on the crystal's structure and ground state.", "The magnetic order is undecided, since the lowest states are too close to rank with confidence.", "The gap depends on the order: in r²SCAN and on the same k-points, another state, with opposed spins and no net moment, has a gap that is 0.26 eV wider.", "Without a U, the gap in r²SCAN of a compound with moments on an open d shell can be several times too narrow."]}, "run_times": {"this_property": ["HSE06 single point with band energies (22 atoms, 24 k-points, bands at 6 k-points, spin-polarised): 58 s on 16 vCPUs (AMD EPYC).", "r²SCAN single point with independent-particle optics, 2 runs (22 atoms, 144 k-points, spin-polarised): 50 s (1 k-point for the optics, 31 empty bands) and 9.4 min (62 empty bands) on 16 vCPUs (AMD EPYC).", "Together these used 3.0 vCPU-hours."]}}